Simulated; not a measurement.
{"formula": "Ba2TiSe5", "space_group": "P2_1/c", "property": "electric field gradients and quadrupole couplings", "method": {"name": "r²SCAN+rVV10", "program": "dft", "known_error": "In our tests on 74 crystals, 83 quadrupole couplings of various elements lay typically 10% from the measured ones, and within 25% four times in five, though small ones can be far off."}, "notes": ["The gradients are for atoms at rest. Vzz is the tensor's principal value of largest size. A coupling is the size of eQVzz/h, for the isotope's tabulated quadrupole moment Q (Stone, IAEA, INDC(NDS)-0833, 2021). A site's number counts its element's sites in the structure's order.", "The remaining notes are on the crystal's structure and ground state.", "The gap in r²SCAN+rVV10 is typically 20 to 30% too narrow, by our tests."], "caution": "Some of these results are doubtful; see the notes after them.", "structure": {"cell": {"a": 8.889, "b": 8.906, "c": 12.683, "beta": 113.83}, "sites": [["Ba", "4e", 0.0413, 0.1615, 0.3469], ["Ba", "4e", 0.4368, 0.1301, 0.1706], ["Ti", "4e", 0.2843, 0.7059, 0.9767], ["Se", "4e", 0.0223, 0.2211, 0.0894], ["Se", "4e", 0.173, 0.5283, 0.4138], ["Se", "4e", 0.26, 0.5016, 0.0966], ["Se", "4e", 0.277, 0.6095, 0.8013], ["Se", "4e", 0.4417, 0.2009, 0.9082]], "relaxed_in": "r²SCAN+rVV10", "starting_structure": "a guess, made by putting other elements into another crystal's structure, and relaxing or resizing it with learned potentials"}, "values": {"sites": {"Ba1": {"Vzz_1e21_V_per_m2": 4.94, "asymmetry": 0.7, "isotope": "137Ba", "quadrupole_coupling_size_MHz": 28.2, "highest_NQR_line_MHz": 15.2}, "Ba2": {"Vzz_1e21_V_per_m2": -3.42, "asymmetry": 0.94, "isotope": "137Ba", "quadrupole_coupling_size_MHz": 19.5, "highest_NQR_line_MHz": 11.1}, "Ti": {"Vzz_1e21_V_per_m2": 3.38, "asymmetry": 0.6, "Vzz_axis": "at 28° to its shortest bond (to Se)", "isotope": "49Ti", "quadrupole_coupling_size_MHz": 20.2, "highest_NQR_line_MHz": 4.17}, "Se1": {"Vzz_1e21_V_per_m2": 49.4, "asymmetry": 0.31}, "Se2": {"Vzz_1e21_V_per_m2": 51.7, "asymmetry": 0.26}, "Se3": {"Vzz_1e21_V_per_m2": -5.51, "asymmetry": 0.84}, "Se4": {"Vzz_1e21_V_per_m2": -2.11, "asymmetry": 0.52}, "Se5": {"Vzz_1e21_V_per_m2": -5.81, "asymmetry": 0.85}}}, "ground_state": {"method": "r²SCAN+rVV10", "program": "dft", "energy_above_hull_meV_per_atom": 0, "magnetic_order": "none"}, "notes_on_the_results": {"notes": ["Where the asymmetry is near 1, Vzz's sign and axis say little."]}, "run_times": {"this_property": ["r²SCAN+rVV10 single point with electric field gradients (32 atoms, 48 k-points): 40 s on 16 vCPUs (AMD EPYC)."]}}